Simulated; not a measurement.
{"formula": "Ga2SbAs", "space_group": "P-4m2", "property": "point defect", "of": {"defect": "Mg on Ga's site"}, "method": {"name": "r²SCAN+rVV10 supercell at one k-point, searched from several starting structures in PBEsol, corrected for its size, and set against HSE06's band edges", "program": "VASP 6.6.1, with our DFT code for the band edges and the permittivity, and pydefect 0.10.1 for the correction", "known_error": "Twenty-four acceptors' levels were 0.26 eV from measured ones on average, and mostly too deep; formation energies were 0.5 eV off for Schottky and Frenkel pairs, nearly all in halides, and a like calculation of neutral oxygen vacancies was 0.8 eV off."}, "notes": ["Only the nearest neighbours are listed, so longer bonds may be left out.", "The remaining notes are on the crystal's structure and ground state.", "The ground state's two gaps alone don't show whether spin–orbit coupling has inverted the bands.", "With spin–orbit coupling a gap in r²SCAN+rVV10 is usually too narrow, unless the bands are inverted, so it needn't be nearer the real one than the gap without."], "caution": "Some of these results are doubtful; see the notes after them.", "values": {"host_band_gap_eV": 0.66, "stable_charges": [0, -1], "further_charges_may_be_stable": true, "transition_levels": [{"charges": "0/-1", "above_valence_band_eV": null, "below_conduction_band_eV": null}], "formation_energy_with_fermi_level_at_valence_band_top_eV": {"0": null, "-1": 0.88}, "formation_energy_with_fermi_level_in_mid_gap_eV": 0.55, "growth_for_these_energies": {"favours_the_defect": "most", "chemical_potentials_from_elements_at_0_K_eV": {"Mg": -0.99, "Ga": -0.41}, "in_equilibrium_with": ["the phases into which the crystal would decompose, in its place", "elemental Sb", "solid GaSb from the Materials Project", "solid Mg₃As₂ from the Materials Project"]}}, "structure": {"cell": {"a": 4.157, "c": 5.88}, "sites": [["Ga", "2g", 0, 0.5, 0.2672], ["Sb", "1a", 0, 0, 0], ["As", "1c", 0.5, 0.5, 0.5]], "relaxed_in": "r²SCAN+rVV10", "starting_structure": "an ordered model of a disordered alloy, made by putting other elements into a structure from the Materials Project or the Crystallography Open Database and relaxing it with the learned potential PET-OMat"}, "ground_state": {"method": "r²SCAN+rVV10", "program": "our DFT code", "energy_above_hull_meV_per_atom": 35, "magnetic_order": "none"}, "notes_on_the_results": {"notes": ["Charges from +1 to −1 were calculated, in a supercell of 48 atoms whose images lie 11.0 Å apart. There, at one mean-value k-point, away from Γ, VASP relaxed six defect structures with PBEsol, and then, with r²SCAN+rVV10, the best at each charge that the defect held. A relaxation stops, often at its first step in the second functional, once it is predicted to gain under 4 meV more in the first or 8 meV in the second, and that gain is counted. One that runs out of steps may have up to 50 meV left. The size correction (after Kumagai and Oba) uses a static permittivity of 15.9. Across a direct gap of only 0.32 eV that permittivity may be too large, and so the correction too small.", "Aligned by the mean electrostatic potential, HSE06's valence-band top lies 0.14 eV below r²SCAN+rVV10's, and its conduction-band bottom 0.24 eV above r²SCAN+rVV10's, whose gap is 0.28 eV with the supercell's settings. These values leave out spin–orbit coupling, which narrows the ground state's gap by 0.18 eV. Unless it is said below, a deep level stays put while those edges move, so its depth changes by that edge's shift.", "The level (0/−1) isn't settled: at a charge of 0, the search for a trapped hole found only one that has at most a quarter of its orbital on any one atom, and whose depth this method can't give. It isn't known whether the defect can turn positive.", "At a charge of −1, it has 2 As at 2.55 Å and 2 Sb at 2.70 Å, where Ga had 2 As at 2.49 Å and 2 Sb at 2.61 Å.", "These energies put the crystal 35 meV per atom above its competing phases of other formulas, so it is taken as level with them, which narrows the chemical potentials' range or fixes them.", "These further numbers aren't settled. By r²SCAN+rVV10's own states, at 0 and −1, (0/−1) lies 0.13 eV inside the valence band. A carrier in a wide orbital is counted from its band edge there, and moves with it from r²SCAN to HSE06. The energy of a hole in a wide orbital depends on the cell. At its one k-point, the perfect crystal's highest filled level lies 0.52 eV below the valence-band top. At a charge of 0 the search for a trapped hole found one that is bound by 0.01 eV, but only 22% of it lies on its leading atom. The distortion that traps the hole costs 0.25 eV, so that its light would peak at 0.40 eV.", "These numbers aren't settled, and are only for information. With the Fermi level at the valence-band top, the formation energy came out at 0.86 eV or less at a charge of 0. A bound isn't a run's energy, but that of the next charge with a weakly bound carrier added.", "The remaining notes are on the crystal's structure and ground state.", "In r²SCAN+rVV10, a gap as narrow as this crystal's is often half the real one, or less."]}, "run_times": {"this_property": ["Our DFT code, r²SCAN single point, 2 runs (4 atoms): 5 s (96 k-points) and 7 s (392 k-points) on 4 vCPUs (AMD EPYC).", "Our DFT code, r²SCAN single point with band energies, 4 runs (4 atoms): from 7 s (216 k-points, bands at 13 k-points) to 9 s (216 k-points, bands at 138 k-points) on 4 vCPUs (AMD EPYC), summing to 30 s.", "Our DFT code, HSE06 single point with band energies (4 atoms, 245 k-points, bands at 3 k-points): 44 s on 16 vCPUs (AMD EPYC).", "Our DFT code, r²SCAN DFPT Γ-point phonons, permittivity and Born charges with their ground state (4 atoms, 392 k-points, 4,400-point k-mesh for the density and further k-points of its own for the field's response): 47 s on 16 vCPUs (AMD EPYC).", "pydefect, finite-size charge corrections, 9 runs: 2 to 3 s each on 4 vCPUs (AMD EPYC), summing to 20 s.", "Its runs, timed or not, include those on the perfect crystal, and any on an element, but not those behind its hull of competing phases."]}}